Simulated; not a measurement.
{"formula": "FrMn2O4", "space_group": "P-1", "property": "magnetic ground state among collinear orders", "method": {"name": "r²SCAN+U (U = 1.7 eV on Mn)", "program": "dft", "known_error": "On oxides and halides with a U in our tests, it told rightly whether a magnet has a net moment or is an antiferromagnet in 158 of 184, missed measured ordered moments by 0.3 μB on average, and gave an order to 10 of 11 that really have none."}, "notes": ["The moments are spins alone, and a site's is that within a sphere whose radius is about 0.4 of its atom's shortest bond.", "A label such as Mn1 counts that element's sites, in the structure's order.", "The values with spin–orbit coupling rest on a further run, with no atom moved and the spins started along c. All the others leave it out.", "Nearly all the compounds of Fr from which the hull is built are copies of like elements' compounds, so a missing competing phase is likelier than usual.", "In our tests on oxides, the gap in r²SCAN with a U missed measured ones by 0.5 eV on average, and was about as often too wide as too narrow."], "caution": "Some of these results are doubtful; see the notes after them.", "structure": {"cell": {"a": 3.179, "b": 4.994, "c": 7.317, "alpha": 104.86, "beta": 91.6, "gamma": 93.97}, "sites": [["Fr", "1a", 0, 0, 0], ["Mn", "1f", 0.5, 0, 0.5], ["Mn", "1g", 0, 0.5, 0.5], ["O", "2i", 0.025, 0.2087, 0.6335], ["O", "2i", 0.4597, 0.7372, 0.6425]], "relaxed_in": "r²SCAN+U (U = 1.7 eV on Mn)", "starting_structure": "a guess, made by putting other elements into another crystal's structure, with its cell estimated from like compounds, by learned potentials and a fit to DFT's volumes"}, "values": {"magnetic_order": "antiferromagnetic", "kind_of_order_is_decided_in_this_method": true, "net_moment_μB_per_formula_unit": 0.0, "site_moments_μB": {"Mn1": [2.69, -2.69], "Mn2": [3.32, -3.32], "O2": [0.07, -0.07]}, "with_spin_orbit": {"sizes_of_spin_moments_μB": {"Mn": {"from": 2.68, "to": 3.31}}}, "without_it_on_the_same_k_points": {"sizes_of_spin_moments_μB": {"Mn": {"from": 2.69, "to": 3.32}}}, "list_of_orders": [{"order": "the ground state's order (spins opposed in all of the Mn1–Mn2 pairs at 2.88 Å and all at 7.20 Å)", "energy_meV_per_magnetic_atom": -7.2}, {"order": "spins opposed in all of the Mn1–Mn2 pairs at 2.88 Å and half at 7.20 Å", "energy_meV_per_magnetic_atom": -7.1}, {"order": "spins opposed in all of the Mn1–Mn2 pairs at 2.88 Å and none at 7.20 Å", "energy_meV_per_magnetic_atom": -7.1}, {"order": "spins opposed in half of the Mn1–Mn2 pairs at 2.88 Å and all at 7.20 Å", "energy_meV_per_magnetic_atom": -6.0}, {"order": "parallel spins", "energy_meV_per_magnetic_atom": 0}]}, "ground_state": {"method": "r²SCAN+U", "program": "dft", "energy_above_hull_meV_per_atom": 112}, "notes_on_the_results": {"notes": ["By their coarse meshes of k-points, the list's energies can be several meV off.", "Spins are opposed in all of the Mn1–Mn2 pairs at 2.87 Å and in none at 3.05 Å. The spins form alternating (110) layers, 2.6 Å apart.", "This is the lowest state found from 17 collinear starts. The list's distances and energies, per Mn, are from rougher runs with fewer k-points, on the structure relaxed from parallel spins. With the two compared states relaxed and with the full k-points, this state lies 8.6 meV per Mn below parallel spins. The list leaves out further states, from −6.0 up. In the list, the state at 0 is a metal.", "The electrons with a U may settle in several states, and this is the lowest that a search found in this cell."]}}